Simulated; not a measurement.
{"material": "TiAl(101) on LiF(001) (rock salt structure)", "family": "metal films on oxides and halides", "design": {"metal": "TiAl(101)", "substrate": "LiF(001)"}, "interface": "TiAl(101) on LiF(001) (rock salt structure)", "metal_structure": "L1₀", "model": "A clean film on a clean face, at 0 K. It is strained to a common cell with at least six of its atoms to a layer, and never to a smaller one or a multiple of that, even where the two lattices match, so it usually meets the face at many different sites. The work of adhesion is the work to part them, or twice the metal's surface energy if that is less. The contact angle follows from it by the Young–Dupré equation.", "method": "r²SCAN+rVV10 with PAW at 450 eV, in the DFT code. The learned potential PET-MAD searched for the face's reconstruction and the film's placing, and DFT relaxed the lowest that it found, with the ceramic's lower half held and the film's outer layers rigid. There is no dipole correction. Each material's crystal and surface energy, and an insulator's band edges, were calculated once beforehand, and aren't among this design's timed runs.", "check_against_measurements": {"summary": "The work of adhesion was compared with published wetting, mostly read at second hand (Harding 1970, Ogino 1973, Li 1992, Gladkikh 2015, and others). Nearly all is of liquid drops, whose works were divided by 0.78, the median ratio of the liquids' measured tensions to the calculated surface energies. On 46 pairs, changes were 0.73 J/m² off, against 0.84 for predicting none, but changes of substrate alone were no better than predicting none, and Fe, Co and Ni on silica came out about 1 J/m² too low. So the least change is supported only for a change of metal. A single contact angle, fitted to all pairs, does better, at 0.60. Pairs that reacted in the laboratory were left out, though some are allowed here, such as Ti on MgO. The angle was not scored, and the height and the barrier are unchecked. Three pairs that were found later, on Y₂O₃ and BaTiO₃, were missed by 0.4 to 0.6 J/m², and leave those figures nearly as they are. Only 16 of the listed crystals were compared, so the rest are unchecked, as are films of Sb, Bi and compounds.", "properties": {"work of adhesion": {"bar": "missed, with an error in a change of 0.73 J/m² where at most 0.45 was allowed, and 73% of signs right where 80% were needed", "least_change_taken_as_resolved": "0.8 J/m²"}}, "failed": {"a work of adhesion's change between two substrates": "an error in a change of 0.68 J/m², against a bar of 0.45 and 0.60 for predicting no change"}}, "warnings": ["The film is perfectly ordered, and none of its elements is let gather at a face. Its contact angle is only formal."], "work_of_adhesion_J_per_m2": 0.33, "work_to_part_J_per_m2": 0.33, "work_to_part_before_sides_relax_J_per_m2": 1.01, "work_to_part_by_PET_MAD_J_per_m2": 0.35, "given_back_as_sides_relax_J_per_m2": {"film": 0.18, "ceramic": 0.5}, "contact_angle_degrees": 147, "metal_surface_energy_J_per_m2": 2.05, "ceramic_surface_energy_mean_of_both_faces_J_per_m2": 0.54, "first_layer_above_highest_ceramic_atom_angstrom": 2.32, "first_layer_to_nearest_ceramic_atom": {"Al–F": {"least_angstrom": 3.3, "mean_angstrom": 3.4, "film_atoms": 6, "film_atoms_near_the_least": 6, "near_means_within_angstrom": 0.35}, "Al–Li": {"least_angstrom": 3.02, "mean_angstrom": 3.13, "film_atoms": 6, "film_atoms_near_the_least": 6, "near_means_within_angstrom": 0.35}, "Ti–F": {"least_angstrom": 2.11, "mean_angstrom": 2.85, "film_atoms": 6, "film_atoms_near_the_least": 3, "near_means_within_angstrom": 0.35}, "Ti–Li": {"least_angstrom": 3.12, "mean_angstrom": 3.27, "film_atoms": 6, "film_atoms_near_the_least": 6, "near_means_within_angstrom": 0.35}}, "in_the_top_angstrom_of_a_cell_of_the_bare_face": "1 F and 1 Li", "area_angstrom2": 78.9, "film_principal_strains": [-0.0086, -0.0414], "angle_as_laid_between_film_shortest_in_plane_bond_and_face_shortest_repeat_degrees": 31.0, "k_mesh": [5, 2, 1], "electron_barrier_with_HSE06_edges_eV": 4.87, "ceramic_HSE06_gap_on_its_mesh_eV": 11.8, "barrier_range_over_the_middle_atoms_eV": 0.71, "barrier_definition": "The bulk's HSE06 conduction edge, lined up on the electrostatic potential at the slab's middle atoms, less the slab's r²SCAN+rVV10 Fermi level. The range is the span of those atoms' line-ups. That span is between single sites of a thin, relaxed slab, and isn't the mean's error. In 173 test designs the innermost atoms alone moved the mean by at most about 0.25 eV.", "bulk_HSE06_and_r2SCAN_edges_seconds_on_16_CPUs": 9, "crystals": ["TiAl is indexed in P4/mmm, with a = 2.806 Å, c = 4.057 Å, as DFT relaxed it. It started from the Materials Project's entry mp-1953, which PET-MAD relaxed first."], "structure_relaxed_by_PET_MAD": {"cell_angstrom": [[-5.619, 0.0, 0.0], [-2.81, -14.048, 0.0], [0.0, 0.0, 29.119]], "elements": ["F", "F", "F", "F", "F", "F", "F", "F", "F", "F", "Li", "Li", "Li", "Li", "Li", "Li", "Li", "Li", "Li", "Li", "F", "F", "F", "F", "F", "F", "F", "F", "F", "F", "Li", "Li", "Li", "Li", "Li", "Li", "Li", "Li", "Li", "Li", "F", "F", "F", "F", "F", "F", "F", "F", "F", "F", "Li", "Li", "Li", "Li", "Li", "Li", "Li", "Li", "Li", "Li", "F", "F", "F", "F", "F", "F", "F", "F", "F", "F", "Li", "Li", "Li", "Li", "Li", "Li", "Li", "Li", "Li", "Li", "F", "F", "F", "F", "F", "F", "F", "F", "F", "F", "Li", "Li", "Li", "Li", "Li", "Li", "Li", "Li", "Li", "Li", "Ti", "Ti", "Ti", "Ti", "Ti", "Ti", "Al", "Al", "Al", "Al", "Al", "Al", "Ti", "Ti", "Ti", "Ti", "Ti", "Ti", "Al", "Al", "Al", "Al", "Al", "Al", "Ti", "Ti", "Ti", "Ti", "Ti", "Ti", "Al", "Al", "Al", "Al", "Al", "Al", "Ti", "Ti", "Ti", "Ti", "Ti", "Ti", "Al", "Al", "Al", "Al", "Al", "Al"], "positions_angstrom": [[-4.215, -9.831, 5.5], [-4.215, -7.022, 5.5], [-4.215, -4.212, 5.5], [-4.215, -1.403, 5.5], [-7.024, -9.831, 5.5], [-1.405, -7.022, 5.5], [-1.405, -4.212, 5.5], [-1.405, -1.403, 5.5], [-4.215, -12.641, 5.5], [-7.024, -12.641, 5.5], [-5.619, -11.235, 5.559], [-5.619, -8.426, 5.559], [-5.619, -5.616, 5.559], [-5.619, -2.807, 5.559], [-2.809, -11.235, 5.559], [-2.809, -8.426, 5.559], [-2.809, -5.616, 5.559], [-2.809, -2.807, 5.559], [-5.619, -14.045, 5.559], [-2.809, -14.045, 5.559], [-5.619, -11.236, 7.512], [-5.619, -8.426, 7.512], [-5.619, -5.617, 7.512], [-5.619, -2.808, 7.512], [-2.809, -11.236, 7.512], [-2.809, -8.426, 7.512], [-2.809, -5.617, 7.512], [-2.809, -2.808, 7.512], [-5.619, -14.046, 7.512], [-2.809, -14.046, 7.512], [-4.214, -9.831, 7.5], [-4.214, -7.022, 7.5], [-4.214, -4.212, 7.5], [-4.214, -1.403, 7.5], [-7.023, -9.831, 7.5], [-7.023, -7.022, 7.5], [-1.404, -4.212, 7.5], [-1.404, -1.403, 7.5], [-4.214, -12.641, 7.5], [-7.023, -12.641, 7.5], [-4.214, -9.833, 9.497], [-4.214, -7.024, 9.497], [-4.214, -4.214, 9.497], [-4.214, -1.405, 9.497], [-7.024, -9.833, 9.497], [-1.405, -7.024, 9.497], [-1.405, -4.214, 9.497], [-1.405, -1.405, 9.497], [-4.214, -12.643, 9.497], [-7.024, -12.643, 9.497], [-5.619, -11.238, 9.497], [-5.619, -8.428, 9.497], [-5.619, -5.619, 9.497], [-5.619, -2.81, 9.497], [-2.81, -11.238, 9.497], [-2.81, -8.428, 9.497], [-2.81, -5.619, 9.497], [-2.81, -2.81, 9.497], [-2.81, 0.0, 9.497], [0.0, 0.0, 9.497], [-5.607, -11.291, 11.569], [-5.603, -8.425, 11.527], [-5.587, -5.557, 11.589], [-5.619, -2.796, 11.6], [-2.832, -11.264, 11.545], [-2.799, -8.424, 11.522], [-2.83, -5.586, 11.549], [-2.811, -2.804, 11.566], [-2.769, 0.008, 11.6], [-0.08, -0.028, 11.647], [-4.206, -9.824, 11.468], [-4.211, -7.015, 11.476], [-4.202, -4.216, 11.34], [-4.192, -1.42, 11.517], [-7.014, -9.808, 11.465], [-1.382, -7.036, 11.462], [-1.427, -4.215, 11.508], [-1.424, -1.422, 11.356], [-4.216, -12.634, 11.355], [-7.06, -12.618, 11.488], [-4.193, -9.884, 13.456], [-4.166, -6.936, 13.539], [-4.469, -4.034, 14.305], [-4.087, -1.421, 13.471], [-6.983, -9.806, 13.549], [-1.375, -7.06, 13.471], [-1.5, -4.191, 13.494], [-0.944, -1.487, 14.357], [-4.533, -12.938, 14.291], [-7.144, -12.601, 13.475], [-5.643, -11.168, 13.504], [-5.591, -8.423, 13.509], [-5.656, -5.681, 13.583], [-5.634, -2.836, 13.5], [-2.704, -11.086, 13.554], [-2.822, -8.415, 13.46], [-2.669, -5.742, 13.493], [-2.862, -2.865, 13.828], [-3.051, 0.09, 13.52], [0.057, -0.027, 13.641], [-7.528, -8.504, 16.757], [-8.964, -6.206, 16.772], [-6.156, -10.838, 16.787], [-9.041, -15.548, 16.408], [-10.359, -13.137, 16.368], [-7.516, -17.936, 16.391], [-6.163, -6.177, 16.646], [-10.361, -17.898, 16.649], [-10.365, -8.515, 16.607], [-7.553, -13.176, 16.613], [-8.955, -10.823, 16.659], [-11.82, -15.52, 16.643], [-10.334, -6.862, 19.007], [-8.922, -18.555, 18.956], [-8.925, -9.205, 19.0], [-11.71, -13.873, 18.955], [-7.499, -11.547, 19.02], [-10.324, -16.21, 18.969], [-7.521, -6.857, 19.004], [-11.745, -18.545, 18.943], [-6.11, -9.209, 19.004], [-8.911, -13.893, 18.873], [-10.304, -11.569, 18.957], [-7.527, -16.218, 18.878], [-6.113, -7.604, 21.311], [-10.327, -19.31, 21.311], [-10.327, -9.946, 21.311], [-7.518, -14.628, 21.311], [-8.923, -12.287, 21.311], [-11.732, -16.969, 21.311], [-8.923, -7.604, 21.311], [-13.137, -19.31, 21.311], [-7.518, -9.946, 21.311], [-10.327, -14.628, 21.311], [-11.732, -12.287, 21.311], [-8.923, -16.969, 21.311], [-7.477, -8.362, 23.619], [-8.882, -6.021, 23.619], [-6.072, -10.703, 23.619], [-8.882, -15.386, 23.619], [-10.286, -13.044, 23.619], [-7.477, -17.727, 23.619], [-6.072, -6.021, 23.619], [-10.286, -17.727, 23.619], [-10.286, -8.362, 23.619], [-7.477, -13.044, 23.619], [-8.882, -10.703, 23.619], [-11.691, -15.386, 23.619]]}, "structure_relaxed_by_DFT": {"cell_angstrom": [[-5.619, 0.0, 0.0], [-2.81, -14.048, 0.0], [0.0, 0.0, 29.119]], "elements": ["F", "F", "F", "F", "F", "F", "F", "F", "F", "F", "Li", "Li", "Li", "Li", "Li", "Li", "Li", "Li", "Li", "Li", "F", "F", "F", "F", "F", "F", "F", "F", "F", "F", "Li", "Li", "Li", "Li", "Li", "Li", "Li", "Li", "Li", "Li", "F", "F", "F", "F", "F", "F", "F", "F", "F", "F", "Li", "Li", "Li", "Li", "Li", "Li", "Li", "Li", "Li", "Li", "F", "F", "F", "F", "F", "F", "F", "F", "F", "F", "Li", "Li", "Li", "Li", "Li", "Li", "Li", "Li", "Li", "Li", "F", "F", "F", "F", "F", "F", "F", "F", "F", "F", "Li", "Li", "Li", "Li", "Li", "Li", "Li", "Li", "Li", "Li", "Ti", "Ti", "Ti", "Ti", "Ti", "Ti", "Al", "Al", "Al", "Al", "Al", "Al", "Ti", "Ti", "Ti", "Ti", "Ti", "Ti", "Al", "Al", "Al", "Al", "Al", "Al", "Ti", "Ti", "Ti", "Ti", "Ti", "Ti", "Al", "Al", "Al", "Al", "Al", "Al", "Ti", "Ti", "Ti", "Ti", "Ti", "Ti", "Al", "Al", "Al", "Al", "Al", "Al"], "positions_angstrom": [[-4.215, -9.831, 5.5], [-4.215, -7.022, 5.5], [-4.215, -4.212, 5.5], [-4.215, -1.403, 5.5], [-7.024, -9.831, 5.5], [-1.405, -7.022, 5.5], [-1.405, -4.212, 5.5], [-1.405, -1.403, 5.5], [-4.215, -12.641, 5.5], [-7.024, -12.641, 5.5], [-5.619, -11.235, 5.559], [-5.619, -8.426, 5.559], [-5.619, -5.616, 5.559], [-5.619, -2.807, 5.559], [-2.809, -11.235, 5.559], [-2.809, -8.426, 5.559], [-2.809, -5.616, 5.559], [-2.809, -2.807, 5.559], [-5.619, -14.045, 5.559], [-2.809, -14.045, 5.559], [-5.619, -11.236, 7.512], [-5.619, -8.426, 7.512], [-5.619, -5.617, 7.512], [-5.619, -2.808, 7.512], [-2.809, -11.236, 7.512], [-2.809, -8.426, 7.512], [-2.809, -5.617, 7.512], [-2.809, -2.808, 7.512], [-5.619, -14.046, 7.512], [-2.809, -14.046, 7.512], [-4.214, -9.831, 7.5], [-4.214, -7.022, 7.5], [-4.214, -4.212, 7.5], [-4.214, -1.403, 7.5], [-7.023, -9.831, 7.5], [-7.023, -7.022, 7.5], [-1.404, -4.212, 7.5], [-1.404, -1.403, 7.5], [-4.214, -12.641, 7.5], [-7.023, -12.641, 7.5], [-4.214, -9.833, 9.497], [-4.214, -7.024, 9.497], [-4.214, -4.214, 9.497], [-4.214, -1.405, 9.497], [-7.024, -9.833, 9.497], [-1.405, -7.024, 9.497], [-1.405, -4.214, 9.497], [-1.405, -1.405, 9.497], [-4.214, -12.643, 9.497], [-7.024, -12.643, 9.497], [-5.619, -11.238, 9.497], [-5.619, -8.428, 9.497], [-5.619, -5.619, 9.497], [-5.619, -2.81, 9.497], [-2.81, -11.238, 9.497], [-2.81, -8.428, 9.497], [-2.81, -5.619, 9.497], [-2.81, -2.81, 9.497], [-2.81, 0.0, 9.497], [0.0, 0.0, 9.497], [-5.606, -11.292, 11.517], [-5.608, -8.425, 11.465], [-5.594, -5.55, 11.524], [-5.62, -2.796, 11.549], [-2.842, -11.273, 11.489], [-2.809, -8.424, 11.467], [-2.837, -5.576, 11.497], [-2.808, -2.798, 11.446], [-2.767, 0.004, 11.559], [-0.074, -0.031, 11.586], [-4.209, -9.825, 11.494], [-4.218, -7.016, 11.502], [-4.196, -4.208, 11.367], [-4.188, -1.43, 11.53], [-7.025, -9.807, 11.488], [-1.389, -7.034, 11.484], [-1.437, -4.212, 11.522], [-1.427, -1.427, 11.383], [-4.215, -12.635, 11.386], [-7.065, -12.612, 11.511], [-4.205, -9.882, 13.399], [-4.186, -6.952, 13.432], [-4.464, -4.093, 14.237], [-4.085, -1.455, 13.41], [-7.001, -9.801, 13.434], [-1.387, -7.037, 13.387], [-1.512, -4.168, 13.424], [-0.991, -1.491, 14.292], [-4.496, -12.917, 14.208], [-7.138, -12.612, 13.405], [-5.659, -11.162, 13.513], [-5.608, -8.418, 13.523], [-5.659, -5.682, 13.596], [-5.631, -2.843, 13.49], [-2.722, -11.09, 13.632], [-2.83, -8.406, 13.471], [-2.702, -5.711, 13.505], [-2.824, -2.842, 13.975], [-3.048, 0.061, 13.526], [0.058, -0.008, 13.667], [-7.502, -8.513, 16.786], [-8.955, -6.185, 16.782], [-6.105, -10.868, 16.807], [-9.027, -15.534, 16.381], [-10.31, -13.145, 16.294], [-7.511, -17.937, 16.343], [-6.156, -6.182, 16.648], [-10.362, -17.886, 16.686], [-10.326, -8.522, 16.603], [-7.502, -13.177, 16.633], [-8.894, -10.832, 16.685], [-11.802, -15.517, 16.67], [-10.331, -6.875, 19.012], [-8.917, -18.564, 18.954], [-8.906, -9.223, 19.013], [-11.671, -13.877, 18.968], [-7.464, -11.562, 19.05], [-10.304, -16.212, 18.991], [-7.516, -6.864, 19.0], [-11.74, -18.55, 18.939], [-6.088, -9.224, 19.002], [-8.878, -13.899, 18.857], [-10.271, -11.582, 18.953], [-7.511, -16.221, 18.868], [-6.111, -7.616, 21.3], [-10.325, -19.323, 21.3], [-10.325, -9.958, 21.3], [-7.516, -14.64, 21.3], [-8.92, -12.299, 21.3], [-11.73, -16.981, 21.3], [-8.92, -7.616, 21.3], [-13.135, -19.323, 21.3], [-7.516, -9.958, 21.3], [-10.325, -14.64, 21.3], [-11.73, -12.299, 21.3], [-8.92, -16.981, 21.3], [-7.475, -8.374, 23.608], [-8.88, -6.033, 23.608], [-6.07, -10.715, 23.608], [-8.88, -15.398, 23.608], [-10.284, -13.056, 23.608], [-7.475, -17.739, 23.608], [-6.07, -6.033, 23.608], [-10.284, -17.739, 23.608], [-10.284, -8.374, 23.608], [-7.475, -13.056, 23.608], [-8.88, -10.715, 23.608], [-11.689, -15.398, 23.608]]}, "notes_on_the_results": {"warnings": ["The ceramic's top, from which the height is taken, is at its highest F, and 0.81 Å above the bare face's. Of the atoms in its outer 1 Å, 3 of 10 F have risen by 0.72 to 0.81 Å and 5 of 10 Li have risen by 0.10 to 0.55 Å. The rest have kept their heights within 0.1 Å."]}, "run_times": ["search of a film's placings with PET-MAD (148 atoms): 161 s on 16 vCPUs (AMD EPYC).", "r²SCAN+rVV10 relaxation of a slab, 5 runs (48 to 148 atoms): 46 to 481 s each on 16 vCPUs (AMD EPYC, Intel Xeon).", "r²SCAN+rVV10 levels of a slab (148 atoms): 71 s on 16 vCPUs (AMD EPYC)."]}